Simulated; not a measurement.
{"material": "amorphous Zn₆₄Mg₃₀Sn₆ oxide", "family": "amorphous oxide semiconductors", "design": {"base": "Zn", "second": "Mg", "second_percent": 30, "third": "Sn", "third_percent": 6, "fourth": null, "fourth_percent": 0}, "nominal_atomic_percent": {"Mg": 14.56, "O": 51.46, "Sn": 2.91, "Zn": 31.07}, "method": "One cell of this glass, which learned potentials quenched from the melt and DFT then relaxed. One cell's values scatter about the glass's. Springs kept the hot anions from pairing. So fast a quench leaves more disorder than a real glass has, and the composition may really crystallise or unmix. VASP then calculated the cells in r²SCAN+rVV10 at one k-point, without spin. A cell counts as relaxed if no force is over 0.15 eV/Å. A learned potential proposes how the ions follow a strain or a field, and directions in which it slides are pinned. That can leave one cell's modulus a fifth too high. The moduli are Voigt's averages, an upper bound. Neighbours are counted within 1.32 times the cation's usual distance to its three nearest anions, and their means are over the cations. The mean bond length averages each kind of bond's median. The formation energy is from the elements' crystals and molecules, whose runs had their own cutoff and k-meshes, with no correction. The electrons' responses are plain r²SCAN's. The spectrum is of independent electrons on a finer mesh, with the empty bands raised by HSE06's shift. Tauc's line is fitted where α is 30,000 to 200,000 per cm, and no gap is given where it ends well below the cells' lowest transitions. The index is at 633 nm, from ε∞ in a finite field, with that spectrum's dispersion.", "check_against_measurements": {"summary": "Against measurements on dense films and bulk glasses of oxides and oxynitrides, this method's mean error, and its root-mean-square error in a change, were: density 1% low and 5% (45 cases); Young's modulus 18% low and 21% (29 cases); index 1% high and 3% (34 cases); dielectric constant κ 3% low and 37% (76 cases); Tauc gap 13% low and 23% (31 cases, and 1 with no value). Over amorphous materials of all sorts, they were 1% high and 2% for 50 bond lengths, and 1% high and 13% for 53 coordination numbers. No formation energy or thermal conductivity was compared.", "properties": {"density": {"bar": "met", "least_change_taken_as_resolved": "12%"}, "Young's modulus": {"bar": "missed, with an error in a change of 21% (23% among films), against a bar of 11% and 64% for predicting no change", "least_change_taken_as_resolved": "26%"}, "refractive index": {"bar": "missed, with an error in a change of 4.1% among films, against a bar of 3.5% and 19% for predicting no change", "least_change_taken_as_resolved": "7%"}, "dielectric constant κ": {"bar": "missed, with an error in a change of 37% (45% among films), against a bar of 15% and 90% for predicting no change", "least_change_taken_as_resolved": "57%"}, "mean bond length": {"bar": "missed, with an error in a change of 2.7% among films, against a bar of 2% and 22% for predicting no change", "least_change_taken_as_resolved": "4%"}, "mean coordination number": {"bar": "missed, with an error in a change of 13% (15% among films), against a bar of 10% and 69% for predicting no change", "least_change_taken_as_resolved": "17%"}}}, "atoms_in_the_cell": {"Mg": 15, "O": 53, "Sn": 3, "Zn": 32}, "density_g_per_cm3": 4.89, "youngs_modulus_gpa": 97.061, "mean_coordination": 4.22, "mean_bond_length_angstrom": 1.986, "formation_energy_ev_per_atom": -1.933, "bulk_modulus_gpa": 99.034, "shear_modulus_gpa": 36.308, "failures": [], "structure_from_the_learned_potential": {"cubic_cell_side_angstrom": 10.779, "positions_angstrom": {"Mg": [[8.758, 7.782, 0.473], [5.718, 5.962, 8.712], [5.828, 8.678, 9.63], [1.939, 4.279, 1.972], [9.524, 1.224, 4.743], [8.141, 4.2, 4.662], [7.193, 0.252, 7.364], [9.595, 7.311, 5.335], [7.022, 9.589, 4.882], [2.137, 10.028, 7.799], [1.515, 7.767, 1.885], [5.374, 3.958, 3.217], [7.131, 6.799, 3.229], [4.58, 8.436, 6.774], [3.432, 4.792, 10.244]], "O": [[0.604, 8.07, 5.196], [2.501, 8.814, 3.248], [9.435, 7.573, 7.338], [6.366, 9.236, 6.677], [2.759, 2.567, 6.3], [10.085, 6.838, 9.973], [5.461, 1.23, 6.995], [5.441, 7.389, 2.528], [5.58, 2.568, 9.487], [4.723, 8.918, 0.442], [1.461, 0.65, 0.968], [2.219, 5.068, 8.747], [7.135, 6.2, 7.266], [3.281, 9.794, 6.162], [5.511, 9.897, 3.695], [7.862, 9.419, 1.385], [3.134, 3.27, 0.613], [8.244, 8.208, 4.18], [2.629, 6.394, 0.404], [1.141, 3.1, 3.365], [8.354, 2.499, 3.67], [5.008, 2.242, 4.2], [4.526, 7.647, 8.569], [3.285, 0.052, 9.218], [0.523, 3.941, 0.227], [4.816, 4.758, 7.328], [5.198, 5.603, 10.58], [1.543, 8.167, 8.132], [8.539, 1.636, 0.241], [0.781, 2.041, 8.842], [2.606, 0.731, 4.077], [10.392, 8.417, 1.625], [10.639, 10.694, 3.683], [7.283, 3.38, 6.222], [0.804, 10.731, 6.515], [6.553, 5.197, 4.161], [4.523, 0.738, 1.294], [6.589, 10.419, 9.246], [9.945, 4.647, 7.823], [1.75, 5.336, 5.783], [6.353, 3.447, 1.583], [10.366, 2.656, 5.799], [7.925, 0.398, 5.481], [1.91, 8.873, 0.15], [7.487, 7.551, 9.546], [9.604, 5.477, 4.502], [3.502, 4.547, 3.31], [9.824, 9.991, 9.77], [0.84, 5.936, 2.236], [8.419, 1.618, 8.222], [7.65, 4.628, 9.63], [4.418, 7.084, 5.37], [8.184, 6.221, 1.652]], "Sn": [[1.534, 9.814, 4.809], [3.227, 10.322, 0.375], [8.729, 5.987, 8.635]], "Zn": [[7.921, 10.606, 10.622], [3.873, 0.92, 5.959], [6.738, 1.86, 5.006], [1.338, 6.995, 6.647], [5.845, 5.632, 5.885], [0.609, 5.856, 0.207], [6.025, 9.278, 1.895], [2.926, 4.333, 7.138], [0.563, 4.068, 8.998], [4.274, 8.32, 3.821], [9.809, 5.864, 2.595], [0.235, 9.895, 0.528], [2.892, 2.894, 4.353], [6.916, 5.09, 0.613], [1.015, 1.841, 6.849], [7.542, 2.681, 9.672], [4.446, 6.938, 0.988], [7.566, 8.124, 7.498], [0.339, 4.215, 4.856], [2.76, 7.436, 9.476], [9.325, 9.32, 2.938], [4.414, 0.644, 3.229], [1.598, 2.308, 10.658], [3.185, 5.867, 4.593], [9.948, 1.097, 9.248], [8.016, 2.376, 1.87], [4.923, 2.553, 0.574], [10.494, 8.459, 8.758], [8.99, 3.098, 7.122], [5.772, 3.112, 7.481], [1.086, 1.261, 2.806], [5.018, 0.801, 8.91]]}}, "structure_relaxed_by_dft": {"cubic_cell_side_angstrom": 10.752, "positions_angstrom": {"Mg": [[8.729, 7.764, 0.47], [5.696, 5.943, 8.686], [5.807, 8.653, 9.604], [1.939, 4.27, 1.964], [9.507, 1.214, 4.73], [8.13, 4.183, 4.644], [7.174, 0.255, 7.35], [9.576, 7.305, 5.322], [7.007, 9.568, 4.877], [2.117, 10.006, 7.781], [1.515, 7.731, 1.885], [5.368, 3.949, 3.194], [7.106, 6.786, 3.225], [4.555, 8.408, 6.762], [3.43, 4.768, 10.22]], "O": [[0.617, 8.041, 5.172], [2.503, 8.804, 3.218], [9.414, 7.56, 7.318], [6.337, 9.217, 6.664], [2.756, 2.555, 6.289], [10.054, 6.82, 9.953], [5.451, 1.227, 6.968], [5.426, 7.381, 2.529], [5.554, 2.575, 9.455], [4.709, 8.885, 0.437], [1.456, 0.633, 0.963], [2.216, 5.082, 8.73], [7.115, 6.186, 7.257], [3.263, 9.76, 6.15], [5.512, 9.896, 3.687], [7.852, 9.41, 1.384], [3.128, 3.254, 0.621], [8.211, 8.183, 4.172], [2.618, 6.349, 0.424], [1.144, 3.095, 3.35], [8.336, 2.482, 3.665], [4.995, 2.255, 4.182], [4.513, 7.621, 8.549], [3.257, 0.051, 9.199], [0.512, 3.917, 0.228], [4.793, 4.757, 7.309], [5.186, 5.586, 10.552], [1.543, 8.146, 8.113], [8.556, 1.629, 0.223], [0.787, 2.038, 8.821], [2.604, 0.73, 4.07], [10.358, 8.364, 1.632], [10.61, 10.667, 3.665], [7.261, 3.383, 6.204], [0.786, 10.701, 6.496], [6.544, 5.178, 4.138], [4.523, 0.722, 1.284], [6.563, 10.394, 9.221], [9.929, 4.637, 7.788], [1.752, 5.322, 5.761], [6.359, 3.422, 1.575], [10.337, 2.656, 5.77], [7.916, 0.392, 5.477], [1.9, 8.826, 0.148], [7.466, 7.541, 9.532], [9.574, 5.477, 4.502], [3.504, 4.542, 3.283], [9.803, 9.972, 9.751], [0.843, 5.91, 2.252], [8.397, 1.612, 8.209], [7.646, 4.613, 9.613], [4.402, 7.067, 5.357], [8.155, 6.219, 1.65]], "Sn": [[1.531, 9.791, 4.792], [3.213, 10.278, 0.381], [8.713, 5.973, 8.607]], "Zn": [[7.906, 10.574, 10.58], [3.859, 0.906, 5.949], [6.716, 1.851, 4.998], [1.335, 6.967, 6.637], [5.836, 5.605, 5.864], [0.587, 5.835, 0.22], [6.011, 9.266, 1.882], [2.909, 4.325, 7.117], [0.557, 4.068, 8.979], [4.272, 8.324, 3.823], [9.781, 5.887, 2.599], [0.232, 9.849, 0.539], [2.895, 2.89, 4.34], [6.904, 5.081, 0.616], [1.006, 1.842, 6.829], [7.516, 2.678, 9.643], [4.424, 6.914, 0.998], [7.545, 8.113, 7.485], [0.341, 4.218, 4.83], [2.745, 7.387, 9.454], [9.291, 9.302, 2.926], [4.405, 0.657, 3.215], [1.608, 2.289, 10.624], [3.167, 5.871, 4.552], [9.92, 1.131, 9.284], [8.03, 2.363, 1.858], [4.922, 2.537, 0.575], [10.473, 8.444, 8.737], [8.969, 3.085, 7.103], [5.742, 3.108, 7.453], [1.08, 1.263, 2.791], [4.989, 0.804, 8.886]]}}, "run_times": ["melt and quench on the learned potential PET-MAD-S 1.6 (with VASP's single points, to correct its pressure), 6 runs (99 to 103 atoms): 3,218 to 6,109 s each on 16 vCPUs (AMD EPYC).", "r²SCAN+rVV10 relaxation in VASP, 6 runs (99 to 103 atoms): 706 to 2,160 s each on 16 vCPUs (AMD EPYC, Intel Xeon).", "r²SCAN response to a field in VASP, 4 runs (99 to 103 atoms): 2,374 to 3,307 s each on 16 vCPUs (AMD EPYC).", "r²SCAN+rVV10 force constants in VASP, 4 runs (99 to 103 atoms): 1,458 to 1,959 s each on 16 vCPUs (AMD EPYC).", "r²SCAN+rVV10 elastic constants in VASP, 6 runs (99 to 103 atoms): 2,611 to 3,555 s each on 16 vCPUs (AMD EPYC, Intel Xeon).", "HSE06 levels in VASP, 4 runs (99 to 103 atoms): 218 to 358 s each on 16 vCPUs (AMD EPYC, Intel Xeon).", "r²SCAN optical spectrum in VASP, 4 runs (99 to 103 atoms): 1,661 to 1,861 s each on 16 vCPUs (AMD EPYC).", "r²SCAN response to a field in VASP (again, by damped steps, as the Born charges had missed their sum rule) (103 atoms): 5,208 s on 16 vCPUs (AMD EPYC)."]}